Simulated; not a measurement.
{"formula": "CaTi4O8", "space_group": "C2/m", "property": "orbital make-up of the electronic states", "method": {"name": "r²SCAN+U (U = 1.4 eV on Ti), with Löwdin's projections of the states", "program": "our DFT code", "known_error": "In our tests on eleven compounds of Cr to Ni, VASP's U, which acts on other orbitals than our DFT code's, gave the d states 1 to 9 points more of the valence edge, in one made the lowest empty state another band's, and moved the d states' centre up by up to 0.4 eV and the anion's p down by up to 0.6 in the five where those were compared, while another choice of orbitals often changes a share by 10 to 60% of itself."}, "notes": ["Our DFT code projects the states on free atoms' orbitals, made orthogonal by Löwdin's method, and our own script averages over energy, so counts and shares are approximate.", "A shell's centre is the mean energy of the middle 80% of its filled states, over all its element's atoms, and its marks are the means around their 10% and 90% points. Its count includes its share of the bonds, so a formally empty shell has one too.", "What a shell has below the lowest energy that is counted, as in the 2s bands of N, O and F, is left out, so its count can be short.", "Energies are from the valence-band top, and states are counted down to −12 eV. A shell may have gaps between its marks, so its centre is a mean and needn't be a level. Weight in a distant band can pull a mark far out, and the centre too.", "The U lowers the filled states of the shell that it acts on and raises the empty ones, so these figures depend on its size.", "The shares of the highest filled and the lowest empty state are means over any states that are degenerate with them. Those within 0.3 eV can differ, since a flatter band nearby can outweigh that state.", "The rest of the states lies in shells that aren't named, such as most elements' outer s, or in no orbital, as between the atoms. Most metals' empty p shells aren't projected on, so their neighbours' counts and shares take in part of that weight.", "The empty d shell of Ca is projected on for the shares, and not for the counts.", "The d shell of Ca is wide enough to take in part of the neighbours' states, so its weight in the filled states can be too high.", "The remaining notes are on the crystal's structure and ground state.", "r²SCAN+U can choose the wrong magnetic order, or give one to a crystal that really has none.", "A U can give moments to a compound with one d electron that really has none, as it does the metal SrVO₃, and VO₂, whose ions really pair.", "With a U, an order of the d orbitals can distort a crystal far more than it really does."], "caution": "The crystal's structure or ground state is in some doubt; see the notes after the results.", "structure": {"cell": {"a": 10.417, "b": 5.969, "c": 6.511, "beta": 121.31}, "sites": [["Ca", "2a", 0, 0, 0], ["Ti", "2c", 0, 0, 0.5], ["Ti", "2d", 0, 0.5, 0.5], ["Ti", "4f", 0.25, 0.25, 0.5], ["O", "4i", 0.2237, 0, 0.673], ["O", "4i", 0.2629, 0, 0.3102], ["O", "8j", 0.0298, 0.2493, 0.3112]], "relaxed_in": "r²SCAN+U (U = 1.4 eV on Ti)", "starting_structure": "a calculated one from the Materials Project"}, "values": {"filled_shells": {"Ti 3d": {"electrons_per_atom": 2.0, "centre_eV": -4.87, "lower_mark_eV": -6.7, "upper_mark_eV": -0.3}, "O 2p": {"electrons_per_atom": 5.0, "centre_eV": -5.04, "lower_mark_eV": -6.5, "upper_mark_eV": -3.5}}, "shares_within_0.3_eV_of_the_valence_band_top_percent": {"Ti 3d": 82, "O 2p": 16, "Ca 3d": 1, "the rest": 2}, "shares_within_0.3_eV_of_the_conduction_band_bottom_percent": {"Ti 3d": 86, "O 2p": 11, "Ca 3d": 2, "the rest": 2}, "shares_of_the_highest_filled_state_percent": {"Ti 3d": 84, "O 2p": 15, "the rest": 1}, "shares_of_the_lowest_empty_state_percent": {"Ti 3d": 84, "O 2p": 9, "Ca 3d": 6, "the rest": 1}, "other_spins_edge_below_the_valence_band_top_eV": 3.03, "other_spins_edge_above_the_conduction_band_bottom_eV": 0.05, "top_and_bottom_have_opposite_spins": true}, "ground_state": {"method": "r²SCAN+U", "program": "our DFT code", "energy_above_hull_meV_per_atom": 94, "magnetic_order": "ferromagnetic", "kind_of_order_is_decided_in_this_method": false}, "notes_on_the_results": {"notes": ["The remaining notes are on the crystal's structure and ground state.", "The crystal's relaxation began in space group R-3m with 13 atoms in the primitive cell, and didn't keep that symmetry.", "The magnetic order is undecided, since the lowest states are too close to rank with confidence.", "The electrons with a U may settle in several states, and this is the lowest that a search found in this cell."]}, "run_times": {"this_property": ["Our DFT code, r²SCAN+U single point with density of states, 2 runs (13 atoms, 294 k-points, 1,690-point k-mesh for the density of states, spin-polarised): 75 to 78 s each on 16 vCPUs (Intel Xeon).", "Of these, the runs added for the analysis of the shells (methods run: r²SCAN+U) used 21 vCPU-minutes.", "Of these, the runs added for the analysis of the band edges (methods run: r²SCAN+U) used 20 vCPU-minutes.", "A calculation may also rest on runs that weren't added for it."]}}